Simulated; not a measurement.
{"formula": "K2LiPuCl6", "space_group": "P2_1/c", "property": "magnetic ground state among collinear orders", "method": {"name": "r²SCAN+U (U = 1 eV on Pu)", "program": "dft", "known_error": "Our tests don't give its error for the magnetic order of a compound of Np or Pu, and it can choose the wrong order, or give one to a crystal that really has none."}, "notes": ["The moments are spins alone, and a site's is that within a sphere whose radius is about 0.4 of its atom's shortest bond.", "The values with spin–orbit coupling rest on a further run, with no atom moved and the spins started along c. All the others leave it out. A small change in an actinide's spin doesn't show that the coupling matters little.", "The moments on plutonium are the spins alone, without the orbital moment, which opposes the spin and is usually as large or larger. The real moments on plutonium, and their order, may be quite different, or they may vanish. With five 5f electrons plutonium's real moment is about 1 μB at most, and with six it is zero, so a larger spin here doesn't mean a larger real moment.", "With spin–orbit coupling a gap in r²SCAN+U is usually too narrow, so it needn't be nearer the real one than the gap without."], "caution": "Some of these results are doubtful; see the notes after them.", "values": {"magnetic_order": "ferromagnetic", "kind_of_order_is_decided_in_this_method": false, "net_moment_μB_per_formula_unit": 5.0, "magnetisation_T": 0.21, "site_moments_μB": {"Pu": 4.71}, "with_spin_orbit": {"sizes_of_spin_moments_μB": {"Pu": 4.56}, "net_spin_moment_μB_per_formula_unit": 4.86}, "without_it_on_the_same_k_points": {"sizes_of_spin_moments_μB": {"Pu": 4.71}, "net_spin_moment_μB_per_formula_unit": 5.0}, "list_of_orders": [{"order": "parallel spins", "energy_meV_per_magnetic_atom": 0}, {"order": "spins opposed in all of the Pu–Pu pairs at 7.14 Å, none at 7.26 Å and none at 7.48 Å", "energy_meV_per_magnetic_atom": 0.0}, {"order": "spins opposed in none of the Pu–Pu pairs at 7.14 Å, half at 7.26 Å and none at 7.48 Å", "energy_meV_per_magnetic_atom": 0.0}, {"order": "spins opposed in none of the Pu–Pu pairs at 7.14 Å, all at 7.26 Å and none at 7.48 Å", "energy_meV_per_magnetic_atom": 0.1}]}, "structure": {"cell": {"a": 7.141, "b": 7.484, "c": 12.448, "beta": 124.51}, "sites": [["K", "4e", 0.228, 0.0679, 0.749], ["Li", "2a", 0, 0, 0], ["Pu", "2d", 0.5, 0, 0.5], ["Cl", "4e", 0.1447, 0.2044, 0.4513], ["Cl", "4e", 0.2538, 0.6979, 0.4552], ["Cl", "4e", 0.3308, 0.0229, 0.2408]], "relaxed_in": "r²SCAN+U (U = 1 eV on Pu)", "starting_structure": "a calculated one from the Alexandria database"}, "ground_state": {"method": "r²SCAN+U", "program": "dft", "energy_above_hull_meV_per_atom": 34}, "notes_on_the_results": {"notes": ["By their coarse meshes of k-points, the list's energies can be several meV off.", "The magnetic order is undecided, since the lowest states are too close to rank with confidence. One of them has opposed spins and no net moment, and the values are for another. The spins lie 7.1 Å or more apart and hardly couple, so they would be paramagnetic at all but the lowest temperatures.", "This is the lowest state found from eight collinear starts. The list's distances and energies, per Pu, are from rougher runs with fewer k-points, on the structure relaxed from parallel spins. The list leaves out further states, from +0.1 up.", "The electrons with a U may settle in several states, and this is the lowest that a search found in this cell."]}}